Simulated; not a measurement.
{"formula": "Gd0.5Y0.5TaO4", "space_group": "C2/c", "property": "random alloy", "of": {"alloy": "Gd1-xYxTaO4", "x": 0.5}, "method": {"name": "r²SCAN on a special quasirandom cell of 96 atoms, at 0 K and without the entropy of mixing; the gap is HSE06's without spin–orbit coupling, from that cell's highest filled level to its lowest empty one", "program": "The DFT code, and icet 4.0 for the arrangement"}, "notes": ["The gap is that of one small arrangement, whose outermost levels may lie on a few atoms, so it can differ in a larger cell.", "In our tests two codes' mixing energies differed by up to 1.3 meV per atom, which here would be 0.03 eV in the interaction parameter.", "r²SCAN can choose the wrong magnetic order for an end member, or give one to a crystal that really has none.", "The distances are means over each shared site's 8 nearest atoms.", "Our list of phases has no other structure of this formula, so none was compared."], "structure": {"cell": {"a": 7.02, "b": 11.028, "c": 5.074, "beta": 130.48}, "sites": [[{"Gd": 0.5, "Y": 0.5}, "4e", 0, 0.1316, 0.25], ["Ta", "4e", 0, 0.6011, 0.25], ["O", "8f", 0.1559, 0.291, 0.6605], ["O", "8f", 0.2408, 0.4685, 0.2098]], "relaxed_in": "r²SCAN", "starting_structure": "one between the relaxed GdTaO4 and YTaO4, both begun in the structure of GdTaO4, which is a calculated one from the Materials Project"}, "values": {"band_gap_eV": 5.73, "mixing_energy_meV_per_atom": 0.7, "interaction_parameter_eV_per_shared_site": 0.017, "formation_energy_eV_per_atom": -3.532, "net_spin_moment_μB_per_atom": 0.0, "mean_sizes_of_spin_moments_in_atomic_spheres_μB": {"Gd": 6.87}, "density_g_per_cm3": 8.18, "volume_Å3_per_atom": 12.45, "volume_above_vegards_law_percent": 0.0, "mean_nearest_neighbour_distances_Å": {"Gd–O": 2.39, "Y–O": 2.37}}, "ground_state": {"method": "r²SCAN", "program": "dft", "energy_above_hull_meV_per_atom": 5}, "notes_on_the_results": {"notes": ["Among measured and predicted phases the hull is of GdTaO4 (P2/c) and YTaO4 (P2/c), and lies 4 meV per atom below the end members in this structure, from which the mixing energy is taken.", "The cell's spins were started in the antiferromagnetic order that was found for GdTaO4. No other start was tried, so a lower state may exist, and a real alloy's spins may be disordered. The mixing energy is taken from each end member's own lowest state, which for YTaO4 has no moments.", "The structure is the supercell's average, in GdTaO4's symmetry, and the atoms lie up to 0.03 Å from its sites. A learned potential took the relaxation's first steps, and DFT finished it.", "The formation energy is relative to ferromagnetic hcp Gd, hcp Y (ferromagnetic in r²SCAN, unlike the real metal; the moments lower it by about 40 meV per atom), bcc Ta and O₂ molecules."], "on_the_method": {"known_error": "In our tests on 35 oxides of early transition metals to which it gave over 4 eV, HSE06's gap was always wider than the measured one, mostly an edge of absorption, by 1.0 eV on average."}}, "run_times": {"this_property": ["r²SCAN single point, 10 runs: from 6 s (12 atoms, 60 k-points, spin-polarised) to 31 s (12 atoms, 288 k-points, spin-polarised) on 4 vCPUs (AMD EPYC), summing to 2.5 min.", "r²SCAN single point, 8 runs (spin-polarised): from 7 s (24 atoms, 30 k-points, light settings) to 6.6 min (96 atoms, 48 k-points) on 16 vCPUs (AMD EPYC), summing to 7.5 min.", "r²SCAN relaxation, 2 runs (12 atoms, 6 steps): 13 s (75 k-points) and 34 s (60 k-points, spin-polarised) on 4 vCPUs.", "r²SCAN relaxation (96 atoms, 8 k-points, spin-polarised, 4 steps): 1.8 min on 16 vCPUs (AMD EPYC).", "r²SCAN single point with band energies, 6 runs (12 atoms): from 8 s (75 k-points, bands at 27 k-points) to 1.9 min (288 k-points, bands at 27 k-points, spin-polarised) on 4 vCPUs, summing to 4.0 min.", "r²SCAN single point with band energies, 3 runs: from 10 s (12 atoms, 75 k-points, bands at 110 k-points) to 11 min (96 atoms, 48 k-points, bands at 49 k-points, spin-polarised) on 16 vCPUs (AMD EPYC), summing to 22 min.", "r²SCAN+SOC single point with band energies (12 atoms, 45 k-points, bands at 13 k-points): 3.8 min on 4 vCPUs (Intel Xeon 6975P-C).", "The learned potential PET-MAD, first guess at the structure, which DFT may not use (12 atoms): 16 s on 4 vCPUs (Intel Xeon).", "The learned potential PET-OMat, relaxations of the shaken end members, with the choice of their supercell (96 atoms): 29 s on 4 vCPUs (Intel Xeon).", "icet and the learned potential PET-OMat, search for a special quasirandom structure, and its relaxation to start DFT from (96 atoms): 25 s on 4 vCPUs (Intel Xeon).", "HSE06 single point with band energies (96 atoms, 4 k-points, bands at 1 k-point, spin-polarised): 3.9 min on 32 vCPUs (AMD EPYC).", "Together these used 11 vCPU-hours.", "Of these, the runs added for a random alloy's supercell (methods run: r²SCAN, a learned potential, HSE06) used 11 vCPU-hours.", "A calculation may also rest on runs that weren't added for it.", "Its runs, timed or not, include those on its pure end members."]}}